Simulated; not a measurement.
{"formula": "K2HgPdBr6", "space_group": "P2_1/c", "property": "orbital make-up of the electronic states", "method": {"name": "r²SCAN+rVV10, with Löwdin's projections of the states", "program": "our DFT code", "known_error": "In our tests on 61 crystals, our DFT code and VASP agreed within 0.05 eV on a centre and 1 point on a share nine times in ten, but another choice of orbitals often changes a share by 10 to 60% of itself, and typically moves a centre by 0.1 eV, or by 0.3 for an early metal's d and 0.7 for a metal's p."}, "notes": ["Our DFT code projects the states on free atoms' orbitals, made orthogonal by Löwdin's method, and our own script averages over energy, so counts and shares are approximate.", "A shell's centre is the mean energy of the middle 80% of its filled states, over all its element's atoms, and its marks are the means around their 10% and 90% points. Its count includes its share of the bonds, so a formally empty shell has one too.", "Energies are from the valence-band top, and states are counted down to −12 eV, or −17 for K 3p, Hg 5d and Br 4p. A shell may have gaps between its marks, so its centre is a mean and needn't be a level. Weight in a distant band can pull a mark far out, and the centre too.", "The shares of the highest filled and the lowest empty state are means over any states that are degenerate with them. Those within 0.3 eV can differ, since a flatter band nearby can outweigh that state.", "The rest of the states lies in shells that aren't named, such as most elements' outer s, or in no orbital, as between the atoms. Most metals' empty p shells aren't projected on, so their neighbours' counts and shares take in part of that weight.", "These states are calculated without spin–orbit coupling, which would split Br 4p and Hg 5d.", "The remaining notes are on the crystal's structure and ground state.", "In our tests on compounds of Rh, Ir, Pd, Pt or Au with oxygen or a halogen, the gap in r²SCAN+rVV10 was typically 30 to 50% narrower than HSE06's, which may itself be too wide."], "structure": {"cell": {"a": 7.827, "b": 7.541, "c": 12.807, "beta": 125.06}, "sites": [["K", "4e", 0.2282, 0.0526, 0.7431], ["Hg", "2a", 0, 0, 0], ["Pd", "2d", 0.5, 0, 0.5], ["Br", "4e", 0.15, 0.2613, 0.9587], ["Br", "4e", 0.2638, 0.7563, 0.9427], ["Br", "4e", 0.3789, 0.0336, 0.2762]], "relaxed_in": "r²SCAN+rVV10", "starting_structure": "a calculated one from the Alexandria database"}, "values": {"filled_shells": {"K 3p": {"electrons_per_atom": 6.0, "centre_eV": -12.9, "lower_mark_eV": -12.9, "upper_mark_eV": -12.9}, "Hg 5d": {"electrons_per_atom": 9.9, "centre_eV": -6.52, "lower_mark_eV": -7.1, "upper_mark_eV": -5.4}, "Pd 4d": {"electrons_per_atom": 8.9, "centre_eV": -1.94, "lower_mark_eV": -4.1, "upper_mark_eV": -0.4}, "Br 4p": {"electrons_per_atom": 5.5, "centre_eV": -2.3, "lower_mark_eV": -4.2, "upper_mark_eV": -0.9}}, "shares_within_0.3_eV_of_the_valence_band_top_percent": {"Pd 4d": 54, "Br 4p": 36, "Hg 5d": 1, "the rest": 9}, "shares_within_0.3_eV_of_the_conduction_band_bottom_percent": {"Br 4p": 52, "Pd 4d": 38, "Hg 5d": 1, "the rest": 8}, "shares_of_the_highest_filled_state_percent": {"Br 4p": 45, "Pd 4d": 38, "Hg 5d": 2, "the rest": 16}, "shares_of_the_lowest_empty_state_percent": {"Br 4p": 49, "Pd 4d": 41, "the rest": 10}}, "ground_state": {"method": "r²SCAN+rVV10", "program": "our DFT code", "energy_above_hull_meV_per_atom": 18, "magnetic_order": "none"}, "notes_on_the_results": {"notes": ["The highest energy at which K 3p holds most of the states is −12.80 eV, and the next band begins 5.55 eV above that."]}, "run_times": {"this_property": ["Our DFT code, r²SCAN+rVV10 single point with density of states (20 atoms, 48 k-points, 336-point k-mesh for the density of states): 76 s on 16 vCPUs (Intel Xeon)."]}}